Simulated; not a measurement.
{"formula": "Sr2Cu2SbP", "space_group": "P-6m2", "property": "band gap", "method": {"name": "HSE06, without phonons or spin–orbit coupling, but for the values that name the coupling", "program": "dft", "known_error": "In our tests on 80 compounds of Cu or Ag, HSE06 missed the measured gap by 0.35 eV on average, and was usually too narrow."}, "notes": ["The change that spin–orbit coupling makes to the gap is from HSE06 made self-consistent with it."], "caution": "Some of these results are doubtful; see the notes after them.", "structure": {"cell": {"a": 4.325, "c": 8.706}, "sites": [["Sr", "2g", 0, 0, 0.2363], ["Cu", "1c", "1/3", "2/3", 0], ["Cu", "1f", "2/3", "1/3", 0.5], ["Sb", "1d", "1/3", "2/3", 0.5], ["P", "1e", "2/3", "1/3", 0]], "relaxed_in": "r²SCAN", "starting_structure": "a calculated one from the Open Quantum Materials Database"}, "values": {"band_gap_eV": 0.17, "gap_type": "indirect", "valence_top_at": "Γ", "conduction_bottom_at": "M", "least_direct_gap_eV": 0.48, "least_direct_gap_at": "Γ", "band_gap_with_spin_orbit_eV": 0.0}, "ground_state": {"method": "r²SCAN", "program": "dft", "energy_above_hull_meV_per_atom": 52, "band_gap_eV": 0.0, "band_gap_with_spin_orbit_eV": 0.0, "magnetic_order": "none"}, "notes_on_the_results": {"notes": ["With the coupling, any gap is under 0.05 eV.", "The remaining notes are on the crystal's structure and ground state.", "The ground state's bands, in r²SCAN, touch or overlap only slightly, and that functional can close a real gap."]}, "run_times": {"this_property": ["HSE06 single point with band energies, 2 runs (6 atoms, 147 k-points): 22 s (bands at 4 k-points) and 40 s (bands at 3 k-points) on 16 vCPUs (AMD EPYC).", "HSE06+SOC single point with band energies (6 atoms, 147 k-points, bands at 2 k-points): 3.6 min on 16 vCPUs (AMD EPYC).", "Together these used 74 vCPU-minutes."]}}